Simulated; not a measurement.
{"formula": "CaPbGeO5", "space_group": "C2/c", "property": "Bader charges", "method": {"name": "r²SCAN, with Bader's analysis of the density", "program": "our DFT code", "known_error": "In our tests on over 100 crystals, our DFT code's and VASP's mean charges of an element differed by 0.01 e in the median, and by about 0.3 e at most, in perchlorates, where our DFT code's match a calculation with all the electrons."}, "notes": ["Sites are numbered by element in the order of the structure's list, and are given only where an element's atoms differ by 0.05 e or more.", "A Bader charge is not an oxidation state: in a salt it's usually smaller, and in an alloy it also counts how the atoms share the space.", "Our own script averages the atoms' charges, and gives any maximum of the density on a bond between two like atoms of a non-metal or metalloid to those atoms.", "The values leave out spin–orbit coupling.", "The remaining notes are on the crystal's structure and ground state.", "The gap in r²SCAN is typically 20 to 30% too narrow, by our tests."], "structure": {"cell": {"a": 6.892, "b": 9.325, "c": 7.376, "beta": 112.95}, "sites": [["Ca", "4e", 0, 0.3401, 0.25], ["Pb", "4a", 0, 0, 0], ["Ge", "4e", 0, 0.6804, 0.25], ["O", "4e", 0, 0.0977, 0.25], ["O", "8f", 0.1241, 0.2127, 0.63], ["O", "8f", 0.168, 0.4401, 0.9258]], "relaxed_in": "r²SCAN", "starting_structure": "a calculated one from the Alexandria database"}, "values": {"mean_charges_e": {"Ca": 1.66, "Pb": 2.22, "Ge": 2.43, "O": -1.26}, "charges_of_unlike_sites_e": {"O1": -1.13, "O2": -1.29, "O3": -1.3}, "mean_basin_volumes_Å3": {"Ca": 12.6, "Pb": 13.5, "Ge": 8.1, "O": 15.0}}, "ground_state": {"method": "r²SCAN", "program": "our DFT code", "energy_above_hull_meV_per_atom": 3, "magnetic_order": "none"}, "run_times": {"this_property": ["Our DFT code, r²SCAN single point with Bader charges (16 atoms, 175 k-points): 8 s on 16 vCPUs (Intel Xeon)."]}}